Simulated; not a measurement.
{"formula": "CaAgP", "space_group": "F-43m", "property": "effective masses", "method": {"name": "r²SCAN without spin–orbit coupling or phonons, as the bare bands' conductivity masses, averaged over each edge's carriers at 300 K", "program": "The DFT code and BoltzTraP2 26.3.1", "known_error": "In our tests against HSE06 with spin–orbit coupling, r²SCAN's mean masses were 8% off for the electrons of 12 semiconductors and 13% off for the holes of nine, which were mostly too light."}, "notes": ["The distance to the next band is the least at one k-point, among the states within 0.1 eV of the edge.", "Spin–orbit coupling splits a degenerate valence top, and in our tests on nine cubic crystals made the holes' density-of-states mass 1.8 times lighter."], "values": {"electron_mass_mₑ": 0.14, "electron_density_of_states_mass_mₑ": 0.14, "effective_density_of_conduction_states_at_300_K_per_cm3": 1.3e+18, "conduction_bottom_at": "Γ", "distance_to_the_next_conduction_band_eV": 3.49, "hole_mass_mₑ": 0.9, "hole_density_of_states_mass_mₑ": 2.8, "effective_density_of_valence_states_at_300_K_per_cm3": 1.2e+20, "valence_top_at": "Γ", "distance_to_the_next_valence_band_eV": 0.0}, "structure": {"cell": {"a": 6.447}, "sites": [["Ca", "4a", 0, 0, 0], ["Ag", "4b", 0.5, 0.5, 0.5], ["P", "4c", 0.25, 0.25, 0.25]], "relaxed_in": "r²SCAN", "starting_structure": "a calculated one from the Alexandria database"}, "ground_state": {"method": "r²SCAN", "program": "dft", "energy_above_hull_meV_per_atom": 98, "magnetic_order": "none"}, "notes_on_the_results": {"notes": ["Three bands meet at the valence top, to within 5 meV.", "The remaining notes are on the crystal's structure and ground state.", "The crystal lies 98 meV per atom above another structure of this formula, a measured one (COD 7209300) in space group P-62m.", "At its size, the gap in r²SCAN is typically 20 to 40% too narrow, by our tests, and can be under half the real one."]}, "run_times": {"this_property": ["r²SCAN single point with band energies, 6 runs (3 atoms, 7×7×7 k-mesh): from 5 s (bands at 35 k-points) to 15 s (bands at 320 k-points) on 4 vCPUs (Intel Xeon), summing to 49 s.", "BoltzTraP2, band interpolation and Boltzmann transport (3 atoms, 4 bands, 323 irreducible k-points): 26 s on 4 vCPUs (AMD EPYC).", "Together these used 5.0 vCPU-minutes."]}}